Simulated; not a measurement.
{"formula": "Sr2CoO4", "space_group": "Cmce", "property": "magnetocrystalline anisotropy and orbital moments", "method": {"name": "r²SCAN with spin–orbit coupling, in the projected form, by second variation, without the spins' canting", "program": "dft", "known_error": "Our tests hardly cover such a crystal, and so don't give its error. r²SCAN has no unique form for spins that can tilt. On 60 random magnets with small cells, in the DFT code but with older PAW data and coarser k-meshes, the spin–orbit part in its multicollinear form, which we trust less, differed from the projected form's by a median of 21%, and had the other sign for 6."}, "notes": ["These values belong to the calculated collinear order, which may well not be the real one, and another order would have others.", "The anisotropy is for 0 K, and includes the dipolar energy. We haven't tested the orbital moments against measurements.", "An element's sites are numbered as they come in the structure.", "The remaining notes are on the crystal's structure and ground state.", "In our tests on oxides, the gap in r²SCAN with a U missed measured ones by 0.5 eV on average, and was about as often too wide as too narrow.", "r²SCAN+U can choose the wrong magnetic order, or give one to a crystal that really has none."], "caution": "Some of these results are doubtful; see the notes after them.", "values": {"anisotropy_constant_MJ_per_m3": 0.0042, "anisotropy_energy_meV_per_magnetic_atom": 0.0024, "hard_axis": "a", "direction_is_clear_of_the_known_error": false, "spin_magnetisation_T": 0.38, "orbital_moments_μB": {"spins along b": {"Co": 0.055}, "spins along c": {"Co": 0.055}}}, "structure": {"cell": {"a": 12.538, "b": 5.415, "c": 5.415}, "sites": [["Sr", "8d", 0.3552, 0, 0], ["Co", "4a", 0, 0, 0], ["O", "8d", 0.1585, 0, 0], ["O", "8f", 0, 0.2301, 0.2301]], "relaxed_in": "r²SCAN+U (U = 2.3 eV on Co)", "starting_structure": "a calculated one from the Alexandria database"}, "ground_state": {"method": "r²SCAN+U", "program": "dft", "energy_above_hull_meV_per_atom": 0, "magnetic_order": "ferromagnetic", "kind_of_order_is_decided_in_this_method": false}, "notes_on_the_results": {"notes": ["These values may be far off, even in sign, since it is an insulator whose Co has 4 of one spin's d orbitals, and 1 of the other's, over 80% full.", "Spin–orbit coupling is added to the collinear state by second variation. In r²SCAN the spin moments within atomic spheres are Co 2.19, O2 0.27 μB. This calculation leaves out the U, so its moments and gap differ from the ground state's. Without spin–orbit coupling, and on a rough k-mesh, the gap is about 0.4 eV.", "The easiest direction comes out as b. Spins along c cost 0.002 meV per magnetic atom more, and along a, the hardest, 1.023. The barrier between the first two is K = 0.004 MJ/m³, to within about 0.001 from the k-points and their smearing. K is less than semilocal functionals usually miss by in an insulator, so which direction is easier isn't settled.", "In meV per magnetic atom, the energy along c less that along b is made of +0.0024 from spin–orbit coupling in second variation and +0.0000 from the dipolar fields between the atoms (without a sample's shape). Half the change in each element's spin–orbit energy is Sr +0.0001, Co +0.0022, O +0.0001. That splits what two elements cause together equally between them, and would add up to the first part if second order were exact.", "Orbital moments are means over a site's atoms, projected on orthogonalised (Löwdin) atomic orbitals, in second variation, and positive where parallel to the atom's spin.", "The anisotropy field 2|K|/M would be 0.0279 T and the hardness 0.19, but no field, magnetic hardness or energy product is given as a value, since K's sign isn't settled.", "The dipolar part is summed over the spin density of the run without spin–orbit coupling. It leaves out each atom's field on itself, taking an atom to be all the points that lie nearest to it.", "In its projected form, r²SCAN sees the spin density only along the direction that is being tested, so a tilt of the spins away from that direction has no exchange field. Symmetry lets the spins cant when they lie along some of these directions. The projected form leaves out the energy of that canting, which can exceed the whole anisotropy, and reverse its sign. Second variation in the multicollinear form, which includes canting but can also give an ion a false anisotropy, above all one of spin ½, would make the whole energy along c less that along b +0.0020 meV per magnetic atom, in place of +0.0024.", "The finest k-mesh has 360 points, with a smearing of 0.05 eV. The directions are compared by their free energies at that smearing. The PAW data and the cutoff, of 594 eV, are the defaults of the DFT code.", "The remaining notes are on the crystal's structure and ground state.", "The crystal's relaxation began in space group C2/m with 28 atoms in the primitive cell, and ended within 0.03 Å of the higher symmetry of space group Cmce.", "The magnetic order is undecided, since the lowest states are too close to rank with confidence."]}, "run_times": {"this_property": ["r²SCAN single point (28 atoms, 45 k-points, spin-polarised): 82 s on 4 vCPUs (Intel Xeon).", "NumPy and SciPy, dipolar sum over the spin density: 21 s on 4 vCPUs (Intel Xeon).", "r²SCAN single point with force-theorem magnetic anisotropy, continued from the converged state, 2 runs (28 atoms, 45 k-points, 360-point k-mesh for the non-self-consistent bands, spin-polarised): 8.4 to 13 min each on 4 vCPUs (Intel Xeon).", "Together these used 93 vCPU-minutes."]}}